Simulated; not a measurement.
{"formula": "Ca2Au15In2", "space_group": "R-3m", "property": "relaxed structure and formation energy", "method": {"name": "r²SCAN", "program": "dft", "known_error": "On alloys and other crystals with few anions or none in our tests, it missed measured formation enthalpies by 0.05 eV per atom and volumes by 1.5% on average. Its competing phases and elements may have used any of our builds. Put on one zero, their energies agreed within 0.13 meV per atom in nine of ten, but about one magnetic run in fifty ended in another state."}, "notes": ["A learned potential took the relaxation's first steps, and DFT finished it. No distortion of lower symmetry was looked for, except any that an order of spins or orbitals brings, so the crystal may be unstable against one.", "The values with spin–orbit coupling rest on a further run, with no atom moved. All the others leave it out.", "The hull is built from a list of measured and predicted phases of these elements, in the same method. Most of those were relaxed by a learned potential and then loosely by DFT, which in a few left the potential's cell as it was.", "In our tests the cohesive energies of 22 transition metals missed by 0.4 eV per atom on average, and a compound carries its elements' errors in proportion.", "The states at the Fermi level are averaged over about 0.1 eV.", "A label such as Au1 counts that element's sites, in the structure's order.", "The formation energy is relative to fcc Ca, fcc Au and tetragonal In.", "Our list of phases has no other structure of this formula, so none was compared."], "values": {"formation_energy_eV_per_atom": -0.301, "energy_above_hull_meV_per_atom": 44, "cohesive_energy_eV_per_atom": 3.47, "band_gap_eV": 0.0, "states_at_fermi_level_per_eV_per_atom": 0.37, "unenhanced_sommerfeld_coefficient_mJ_per_K2_per_mol_of_atoms": 0.86, "density_g_per_cm3": 14.21, "volume_Å3_per_atom": 20.08, "magnetic_order": "none", "formation_energy_with_spin_orbit_eV_per_atom": -0.305, "band_gap_with_spin_orbit_eV": 0.0, "states_at_fermi_level_with_spin_orbit_per_eV_per_atom": 0.37, "dimensions_of_bonding": 3, "is_polar": false, "nearest_neighbours_Å": {"Au–Au": 2.74, "In–In": 2.87, "Ca–Au": 3.26}, "neighbours": {"Ca": "18 Au at 3.26 to 3.86 Å and 1 In at 3.60 Å", "Au1": "8 Au (4 at 2.81 and 4 at 2.84 Å), 2 In at 2.94 Å and 2 Ca at 3.86 Å [distorted icosahedron]", "Au2": "9 Au at 2.83 to 3.34 Å, 2 Ca at 3.26 Å and 2 In at 3.46 Å", "Au3": "8 Au at 2.74 to 2.92 Å, 1 In at 3.02 Å and 3 Ca (1 at 3.37, 1 at 3.48 and 1 at 3.84 Å) [distorted icosahedron]", "In": "1 In at 2.87 Å, 12 Au (3 at 2.94, 3 at 3.02 and 6 at 3.46 Å) and 1 Ca at 3.60 Å"}, "lowest_mixture_of_other_formulas": [{"formula": "CaAu6", "space_group": "C2/c", "share_of_atoms": 0.737, "formation_energy_eV_per_atom": -0.388, "structure_is_from": "OQMD"}, {"formula": "AuIn", "space_group": "Cmcm", "share_of_atoms": 0.165, "formation_energy_eV_per_atom": -0.28, "structure_is_from": "our own calculations"}, {"formula": "Au10In3", "space_group": "P6_3/m", "share_of_atoms": 0.098, "formation_energy_eV_per_atom": -0.131, "structure_is_from": "the Materials Project"}], "energy_above_that_mixture_meV_per_atom": 44}, "structure": {"cell": {"a": 9.647, "c": 14.201}, "sites": [["Ca", "6c", 0, 0, 0.3546], ["Au", "9d", 0.5, 0, 0.5], ["Au", "18f", 0.3268, 0, 0], ["Au", "18h", 0.1634, 0.8366, 0.4939], ["In", "6c", 0, 0, 0.1009]], "relaxed_in": "r²SCAN", "before_relaxation": {"source": "a calculated one from the Alexandria database", "space_group": "R-3m", "cell": {"a": 9.754, "c": 14.336}, "sites": [["Ca", "6c", 0, 0, 0.3565], ["Au", "9d", 0.5, 0, 0.5], ["Au", "18f", 0.3259, 0, 0], ["Au", "18h", 0.1627, 0.8373, 0.494], ["In", "6c", 0, 0, 0.1026]]}}, "notes_on_the_results": {"notes": ["No lower state came from starting with parallel spins."]}, "run_times": {"relaxation_and_ground_state": ["The learned potential PET-MAD, first guess at the structure, which DFT may not use (19 atoms): 11 s on 4 vCPUs (AMD EPYC).", "r²SCAN single point, 2 runs (19 atoms): 26 s (108 k-points, light settings) and 32 s (32 k-points, spin-polarised) on 4 vCPUs (Intel Xeon).", "r²SCAN single point, 3 runs (19 atoms): from 12 s (256 k-points) to 21 s (108 k-points, spin-polarised, light settings) on 16 vCPUs (Intel Xeon), summing to 45 s.", "r²SCAN relaxation (19 atoms, 108 k-points, 5 steps): 24 s on 16 vCPUs (Intel Xeon).", "r²SCAN single point with band energies (19 atoms, 112 k-points, bands at 101 k-points): 29 s on 16 vCPUs (Intel Xeon).", "r²SCAN single point with density of states (19 atoms, 50 k-points, 400-point k-mesh for the density of states): 19 s on 16 vCPUs (Intel Xeon).", "r²SCAN+SOC single point with density of states (19 atoms, 50 k-points, 400-point k-mesh for the density of states): 66 s on 16 vCPUs (Intel Xeon).", "Together these used 53 vCPU-minutes."]}}